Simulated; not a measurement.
{"formula": "Sc4Ru2RhIn", "space_group": "R-3m", "property": "electric field gradients and quadrupole couplings", "method": {"name": "r²SCAN", "program": "dft", "known_error": "In our tests on 74 crystals, 83 quadrupole couplings of various elements lay typically 10% from the measured ones, and within 25% four times in five, though small ones can be far off."}, "notes": ["The gradients are for atoms at rest. Vzz is the tensor's principal value of largest size. A coupling is the size of eQVzz/h, for the isotope's tabulated quadrupole moment Q (Stone, IAEA, INDC(NDS)-0833, 2021). A site's number counts its element's sites in the structure's order.", "Spin–orbit coupling is left out, which can move the gradients at and beside In. In our tests it moved some heavy elements' by next to nothing, and Bi's in Bi₂Se₃ by over half."], "caution": "Some of these results are doubtful; see the notes after them.", "values": {"sites": {"Sc1": {"Vzz_1e21_V_per_m2": -0.48, "asymmetry": 0.0, "isotope": "45Sc", "quadrupole_coupling_size_MHz": 2.54, "highest_NQR_line_MHz": 0.545}, "Sc2": {"Vzz_1e21_V_per_m2": 0.49, "asymmetry": 0.0, "isotope": "45Sc", "quadrupole_coupling_size_MHz": 2.6, "highest_NQR_line_MHz": 0.557}, "Ru": {"Vzz_1e21_V_per_m2": -2.82, "asymmetry": 0.0, "isotope": "101Ru", "quadrupole_coupling_size_MHz": 31.4, "highest_NQR_line_MHz": 9.41}, "Rh": {"Vzz_1e21_V_per_m2": 2.81, "asymmetry": 0.0}, "In": {"Vzz_1e21_V_per_m2": -1.96, "asymmetry": 0.0, "Vzz_axis": "along c (towards a neighbouring Sc)", "isotope": "115In", "quadrupole_coupling_size_MHz": 36.5, "highest_NQR_line_MHz": 6.09}}}, "structure": {"cell": {"a": 4.623, "c": 22.9}, "sites": [["Sc", "6c", 0, 0, 0.1175], ["Sc", "6c", 0, 0, 0.3703], ["Ru", "6c", 0, 0, 0.2492], ["Rh", "3a", 0, 0, 0], ["In", "3b", 0, 0, 0.5]], "relaxed_in": "r²SCAN", "starting_structure": "a calculated one from the Alexandria database"}, "ground_state": {"method": "r²SCAN", "program": "dft", "energy_above_hull_meV_per_atom": 64, "magnetic_order": "none"}, "notes_on_the_results": {"notes": ["By Löwdin's projections, In's p orbital along the axis of Vzz holds 0.94 electrons, and the two across it 0.91 each on average. These counts move charge from anions to cations, so they compare only between sites with like neighbours, and to about 0.03 electron. In our tests an imbalance of under 0.2 electron followed the gradient poorly.", "At Sc1, Sc2, Ru and Rh, a coarser mesh of k-points may change the gradient by up to a quarter, or by 0.04 × 10²¹ V/m² where it is small."]}, "run_times": {"this_property": ["r²SCAN single point with electric field gradients (8 atoms, 2,916 k-points): 15 s on 16 vCPUs (AMD EPYC).", "r²SCAN single point with electric field gradients (8 atoms, 1,372 k-points): 28 s on 4 vCPUs (AMD EPYC).", "r²SCAN single point (8 atoms, 784 k-points): 26 s on 4 vCPUs (AMD EPYC).", "Together these used 7.6 vCPU-minutes."]}}